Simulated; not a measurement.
{"formula": "Y5Ir2O12", "space_group": "C2/m", "property": "altermagnetism and spin splitting", "method": {"name": "r²SCAN", "program": "dft", "known_error": "Its classing of a given order agreed with a second analysis for all 137 antiferromagnets in our tests, so it is as sure as the calculated order and structure."}, "notes": ["These values belong to the calculated collinear order, which may well not be the real one, and another order would have others.", "In the calculated order, spins are opposed in all of the Ir–Ir pairs at 2.95 Å and in none at 3.00 Å. The real crystal's pattern can be another.", "The values leave out spin–orbit coupling.", "The remaining notes are on the crystal's structure and ground state.", "The ground state's band edges weren't searched for again with spin–orbit coupling, so its gap with that may be too wide. The ground state's two gaps alone don't show whether spin–orbit coupling has inverted the bands.", "The magnetic orders were compared without spin–orbit coupling, which is strong on Ir, and can change which is lowest.", "r²SCAN can choose the wrong magnetic order, or give one to a crystal that really has none."], "caution": "The crystal's structure or ground state is in some doubt; see the notes after the results.", "values": {"is_altermagnet": false, "largest_spin_moment_within_a_sphere_μB": 0.62}, "structure": {"cell": {"a": 12.3, "b": 5.954, "c": 7.185, "beta": 107.09}, "sites": [["Y", "2a", 0, 0, 0], ["Y", "4i", 0.3008, 0, 0.1389], ["Y", "4i", 0.3073, 0, 0.6694], ["Ir", "4h", 0, 0.2477, 0.5], ["O", "4i", 0.0001, 0, 0.32], ["O", "4i", 0.4999, 0, 0.6864], ["O", "8j", 0.152, 0.2492, 0.0735], ["O", "8j", 0.1656, 0.2655, 0.5844]], "relaxed_in": "r²SCAN", "starting_structure": "a calculated one from the Alexandria database"}, "ground_state": {"method": "r²SCAN", "program": "dft", "energy_above_hull_meV_per_atom": 9, "magnetic_order": "antiferromagnetic"}, "notes_on_the_results": {"notes": ["It isn't an altermagnet, since a translation takes one spin's atoms to the other's, which makes the two spins' bands the same at every k-point. None of the orders that were searched is one.", "The remaining notes are on the crystal's structure and ground state.", "Without a U, the gap in r²SCAN of a compound with moments on an open d shell can be several times too narrow."]}}